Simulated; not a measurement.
{"formula": "VNi6Rh2", "space_group": "C2/m", "property": "Bader charges", "method": {"name": "r²SCAN, with Bader's analysis of the density", "program": "our DFT code", "known_error": "In our tests on over 100 crystals, our DFT code's and VASP's mean charges of an element differed by 0.01 e in the median, and by about 0.3 e at most, in perchlorates, where our DFT code's match a calculation with all the electrons."}, "notes": ["Sites are numbered by element in the order of the structure's list, and are given only where an element's atoms differ by 0.05 e or more.", "A Bader charge is not an oxidation state: in a salt it's usually smaller, and in an alloy it also counts how the atoms share the space.", "Our own script averages the atoms' charges, and gives any maximum of the density on a bond between two like atoms of a non-metal or metalloid to those atoms.", "Electrons between the atoms, as in an electride, count as an atom's unless the density has a maximum there.", "The remaining notes are on the crystal's structure and ground state.", "r²SCAN can give a metal moments that are too large, or that the real one lacks, and can choose the wrong order."], "structure": {"cell": {"a": 10.917, "b": 3.53, "c": 5.695, "beta": 108.83}, "sites": [["V", "2a", 0, 0, 0], ["Ni", "4i", 0.1169, 0, 0.6769], ["Ni", "4i", 0.2254, 0, 0.3322], ["Ni", "4i", 0.3293, 0, 0.9989], ["Rh", "4i", 0.4452, 0, 0.6758]], "relaxed_in": "r²SCAN", "starting_structure": "a calculated one from the Alexandria database"}, "values": {"mean_charges_e": {"V": 1.23, "Ni": -0.04, "Rh": -0.5}, "charges_of_unlike_sites_e": {"Ni1": 0.0, "Ni2": -0.03, "Ni3": -0.08}, "mean_basin_volumes_Å3": {"V": 8.8, "Ni": 10.9, "Rh": 14.9}}, "ground_state": {"method": "r²SCAN", "program": "our DFT code", "energy_above_hull_meV_per_atom": 39, "magnetic_order": "ferrimagnetic"}, "run_times": {"this_property": ["Our DFT code, r²SCAN single point with Bader charges (9 atoms, 972 k-points, spin-polarised): 73 s on 16 vCPUs (AMD EPYC)."]}}